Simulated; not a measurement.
{"formula": "FrAu", "space_group": "Pm-3m", "property": "spin–orbit splittings at the band edges", "method": {"name": "r²SCAN with spin–orbit coupling", "program": "dft", "known_error": "In our tests on 11 semiconductors with no atom heavier than tellurium, r²SCAN's split-off energies were typically 5% under the measured ones (in Carrier and Wei, arXiv:cond-mat/0403409), while its gaps are usually too narrow, and its spin splittings have had only one test against measurement (Sakano et al., arXiv:1205.3005)."}, "notes": ["The bands, and so the gap, were made self-consistent with spin–orbit coupling, with no atom moved.", "The crystal has an inversion, which with time reversal keeps every level twofold, so no band's spins are split.", "The remaining notes are on the crystal's structure and ground state.", "Nearly all the compounds of Fr from which the hull is built are copies of like elements' compounds, so a missing competing phase is likelier than usual.", "In an intermetallic compound, boride, carbide or silicide of a transition metal, the gap in r²SCAN can be too wide as well as too narrow."], "values": {"r²SCAN_gap_without_the_coupling_eV": 1.26, "r²SCAN_gap_with_the_coupling_eV": 1.23, "valence_top_at": "R", "conduction_bottom_at": "X", "valence_spin_splitting_meV": 0, "valence_spin_splitting_coefficient_α_eV_Å": 0, "conduction_spin_splitting_meV": 0, "conduction_spin_splitting_coefficient_α_eV_Å": 0}, "structure": {"cell": {"a": 4.343}, "sites": [["Fr", "1a", 0, 0, 0], ["Au", "1b", 0.5, 0.5, 0.5]], "relaxed_in": "r²SCAN", "starting_structure": "a guess, made by putting other elements into another crystal's structure, with its cell estimated from like compounds, by learned potentials and a fit to DFT's volumes"}, "ground_state": {"method": "r²SCAN", "program": "dft", "energy_above_hull_meV_per_atom": 8, "magnetic_order": "none"}, "notes_on_the_results": {"notes": ["Without the coupling, neither edge is a threefold level that lies clear of the other bands, so no split-off energy is given.", "The remaining notes are on the crystal's structure and ground state.", "The crystal lies 8 meV per atom above another structure of this formula, one built by analogy with a form of CsAu, in space group Cmcm."]}, "run_times": {"this_property": ["r²SCAN+SOC single point with band energies (2 atoms, 108 k-points, with a search for the band edges over many further k-points): 37 s on 4 vCPUs (Intel Xeon)."]}}